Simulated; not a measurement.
{"formula": "Rb6OsP4", "space_group": "P6_3mc", "property": "electric field gradients and quadrupole couplings", "method": {"name": "r²SCAN+rVV10", "program": "dft", "known_error": "These runs use the DFT code's usual PAW data, as the ground state did."}, "notes": ["The gradients are for atoms at rest. Vzz is the tensor's principal value of largest size. A coupling is the size of eQVzz/h, for the isotope's tabulated quadrupole moment Q (Stone, IAEA, INDC(NDS)-0833, 2021). A site's number counts its element's sites in the structure's order.", "Spin–orbit coupling is left out, which can move the gradients at and beside Os. In our tests it moved some heavy elements' by next to nothing, and Bi's in Bi₂Se₃ by over half.", "We haven't compared a gradient at Os with measurement, so the known error doesn't cover it.", "The gradient at Os depends on how its open d shell is filled, which spin–orbit coupling, left out here, can change. In our tests on four salts of Fe with nearly degenerate d orbitals, the splittings were mostly 1.6 to 3 times too large.", "The remaining notes are on the crystal's structure and ground state.", "The magnetic orders were compared without spin–orbit coupling, which is strong on Os, and can change which is lowest.", "r²SCAN+rVV10 can choose the wrong magnetic order, or give one to a crystal that really has none."], "caution": "The crystal's structure or ground state is in some doubt; see the notes after the results.", "values": {"sites": {"Rb1": {"Vzz_1e21_V_per_m2": 2.96, "asymmetry": 0.13, "isotope": "87Rb", "quadrupole_coupling_size_MHz": 9.55, "highest_NQR_line_MHz": 4.79}, "Rb2": {"Vzz_1e21_V_per_m2": -6.6, "asymmetry": 0.18, "isotope": "87Rb", "quadrupole_coupling_size_MHz": 21.3, "highest_NQR_line_MHz": 10.7}, "Os": {"Vzz_1e21_V_per_m2": -1.2, "asymmetry": 0.4, "isotope": "189Os", "quadrupole_coupling_size_MHz": 25.0, "highest_NQR_line_MHz": 12.8}, "P1": {"Vzz_1e21_V_per_m2": 1.4, "asymmetry": 0.04}, "P2": {"Vzz_1e21_V_per_m2": 1.68, "asymmetry": 0.37}}}, "structure": {"cell": {"a": 10.311, "c": 8.196}, "sites": [["Rb", "6c", 0.1435, 0.8565, 0], ["Rb", "6c", 0.4664, 0.5336, 0.3132], ["Os", "2b", "1/3", "2/3", 0.7065], ["P", "2b", "1/3", "2/3", 0.9824], ["P", "6c", 0.2132, 0.7868, 0.6194]], "relaxed_in": "r²SCAN+rVV10", "starting_structure": "a guess, made by putting other elements into another crystal's structure, and relaxing or resizing it with learned potentials"}, "ground_state": {"method": "r²SCAN+rVV10", "program": "dft", "energy_above_hull_meV_per_atom": 32, "magnetic_order": "antiferromagnetic"}, "notes_on_the_results": {"notes": ["By Löwdin's projections in the DFT code, Os's d orbitals hold 6.81 electrons, and dxy + dx²−y² − (dxz + dyz)/2 − dz² is −0.04, with z along the axis of Vzz. These counts move charge from anions to cations, so they compare only between sites with like neighbours, and to about 0.03 electron. A positive imbalance makes Vzz more positive, but uneven p orbitals, which aren't counted, often outweigh it.", "The gradients are those of the magnetic state, whose order, uneven filling of the orbitals or slight distortion can give a site a gradient or an asymmetry that the structure's symmetry forbids. Where it makes a site's atoms differ, the largest is given. Vzz runs from −1.20 to −0.61 at Os. An NQR line leaves out the hyperfine field of that order, which would split it.", "The remaining notes are on the crystal's structure and ground state.", "Calculated moments can open a gap as narrow as this crystal's in one that is really a metal, as r²SCAN's do in TaSe₂, though a real gap may also be wider."]}, "run_times": {"this_property": ["r²SCAN+rVV10 single point with electric field gradients (44 atoms, 75 k-points, spin-polarised): 6.2 min on 16 vCPUs (Intel Xeon).", "r²SCAN+rVV10 single point with electric field gradients on a coarser k-mesh as a check (44 atoms, 45 k-points, spin-polarised): 3.3 min on 16 vCPUs (Intel Xeon).", "r²SCAN+rVV10 single point (44 atoms, 75 k-points, spin-polarised): 23 min on 16 vCPUs (Intel Xeon).", "Together these used 8.7 vCPU-hours."]}}